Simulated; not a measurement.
{"formula": "Co5Ni2Pt", "space_group": "Pmmn", "property": "electric field gradients and quadrupole couplings", "method": {"name": "r²SCAN", "program": "our DFT code", "known_error": "In our tests on 74 crystals, none a known magnet or with a U, 83 quadrupole couplings lay typically 10% from the measured ones, but small ones can be far off, and in four salts with nearly degenerate d orbitals Fe's Mössbauer splittings were mostly 1.6 to 3 times too large."}, "notes": ["The gradients are for atoms at rest. Vzz is the tensor's principal value of largest size. A coupling is the size of eQVzz/h, for the isotope's tabulated quadrupole moment Q (Stone, IAEA, INDC(NDS)-0833, 2021). A site's number counts its element's sites in the structure's order. The gradients are calculated with harder PAW data than usual, which can change the gradients at elements other than Pt by about a tenth.", "Spin–orbit coupling is left out, which can move the gradients at and beside Pt. In our tests it moved some heavy elements' by next to nothing, and Bi's in Bi₂Se₃ by over half.", "The gradient at Pt is what is left of large parts that cancel. In our repeats of gradients over 0.3 × 10²¹ V/m² that passed our other checks, our DFT code's and VASP's sizes differed by over a quarter at 3 of 36 sites of Pd and 12 of 55 of Pt.", "The gradient at Ni is less sure than the known error says. In our repeats of gradients over 0.3 × 10²¹ V/m² that passed our other checks, our DFT code's and VASP's sizes differed by over a quarter at 17 of 48 sites of Ni and 12 of 44 of Ir, against 4% of all others.", "The gradients are those of the magnetic state, whose order, uneven filling of the orbitals or slight distortion can give a site a gradient or an asymmetry that the structure's symmetry forbids. Where it makes a site's atoms differ, the largest is given. An NQR line leaves out the hyperfine field of that order, which would split it.", "The remaining notes are on the crystal's structure and ground state.", "r²SCAN puts the magnetic metals Cr, Fe and Co too low in energy beside many of their compounds, so one that has been made can seem unstable, most of all where that element is among its competing phases.", "r²SCAN can give a metal moments that are too large, or that the real one lacks, and can choose the wrong order."], "caution": "Some of these results are doubtful; see the notes after them.", "structure": {"origin_choice": 2, "cell": {"a": 4.057, "b": 10.174, "c": 4.381}, "sites": [["Co", "2a", 0.25, 0.25, 0.1872], ["Co", "4e", 0.25, 0.005, 0.168], ["Co", "4e", 0.25, 0.618, 0.6646], ["Ni", "4e", 0.25, 0.1218, 0.6684], ["Pt", "2b", 0.25, 0.75, 0.1651]], "relaxed_in": "r²SCAN", "starting_structure": "a calculated one from the Alexandria database"}, "values": {"sites": {"Co1": {"Vzz_1e21_V_per_m2": 1.42, "asymmetry": 0.76, "isotope": "59Co", "quadrupole_coupling_size_MHz": 14.4, "highest_NQR_line_MHz": 2.9}, "Co2": {"Vzz_1e21_V_per_m2": -0.83, "asymmetry": 0.29, "isotope": "59Co", "quadrupole_coupling_size_MHz": 8.47, "highest_NQR_line_MHz": 1.8}, "Co3": {"Vzz_1e21_V_per_m2": -0.5, "asymmetry": 0.01, "isotope": "59Co", "quadrupole_coupling_size_MHz": 5.07, "highest_NQR_line_MHz": 1.09}, "Ni": {"Vzz_1e21_V_per_m2": 0.91, "asymmetry": 0.6, "isotope": "61Ni", "quadrupole_coupling_size_MHz": 3.55, "highest_NQR_line_MHz": 1.88}}}, "ground_state": {"method": "r²SCAN", "program": "our DFT code", "energy_above_hull_meV_per_atom": 32, "magnetic_order": "ferromagnetic"}, "notes_on_the_results": {"notes": ["At Pt, a coarser mesh of k-points changes the gradient by 17%.", "By Löwdin's projections, Pt's d orbitals hold 9.03 electrons, and dxy + dx²−y² − (dxz + dyz)/2 − dz² is 0.00, with z along the axis of Vzz. These counts move charge from anions to cations, so they compare only between sites with like neighbours, and to about 0.03 electron. A positive imbalance makes Vzz more positive, but uneven p orbitals, which aren't counted, often outweigh it.", "At Co1, Co2, Co3 and Ni, a coarser mesh of k-points may change the gradient by up to a quarter, or by 0.04 × 10²¹ V/m² where it is small."]}, "run_times": {"this_property": ["Our DFT code, r²SCAN single point with electric field gradients, 2 runs (16 atoms, spin-polarised, 800 eV cutoff): 2.6 min (1,080 k-points) and 2.8 min (504 k-points) on 16 vCPUs (AMD EPYC).", "Our DFT code, r²SCAN single point (16 atoms, 504 k-points, spin-polarised): 51 s on 16 vCPUs (AMD EPYC).", "Together these used 1.7 vCPU-hours."]}}